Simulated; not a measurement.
{"material": "amorphous SiO₂/largely crystalline HfO₂ with an oxide layer of 50% Ag and 50% Mg", "family": "dipole layers between amorphous silica and largely crystalline hafnia", "design": {"dopant": "Mg", "codopant": "Ag", "share": 50}, "added_cations_1e14_per_cm2": {"Ag": 3.63, "Mg": 3.63}, "method": "Learned potentials made this structure. NEP89 quenched the two films, and PET-MAD relaxed them, and then, with every mass set to 25 u, melted the middle of the stack at 5000 K, held it at 3200 K for 4.5 ps, cooled it to 1400 K in 9 ps and then to 100 K, and relaxed it. r²SCAN at 500 eV (PAW, Γ point, dipole correction) then relaxed it for up to 12 steps, towards 0.12 eV/Å. Atoms tagged 0 stayed where the potentials put them, and those tagged 2 moved as one body. The undoped stacks' and crystalline oxides' values were calculated beforehand in the DFT code, with the same PAW files. A threshold shift is the vacuum step of a blank, which is the same stack with a layer of HfO₂, less this stack's.", "check_against_measurements": "This method missed its check: for six elements, differences between mean shifts were 0.32 V off, where 0.25 was allowed and predicting no change gives 0.44. That supports a large change's direction, and not its size. The other quantities are unchecked. No measured shift was compared for Ag.", "limits": "There is no silicon channel, gate metal or fixed charge, and the layer was put at the interface by hand. The potentials have no explicit long-range electrostatics. PET-MAD's energies favour large dipoles more than r²SCAN's do, so it probably exaggerates differences between layers. The slab's free faces can set its gap. The melt's height is fixed by an assumed volume for each oxide, which the added thickness mostly repeats.", "note": "This is one small glass. Its step scatters from glass to glass by 0.6 to 1.2 V, depending on the layer, so only the mean of many is a prediction. A state's shares are as the DFT code divides it among the atoms, and another division would give other shares.", "zero_of_the_shifts": "The blank only adds HfO₂ to HfO₂, which should shift nothing, yet its vacuum step lies 0.26 ± 0.05 V from that of the stack with no layer, for an unknown cause. So the zero of these shifts is unsure by about that much, and those from the blank were mostly more negative than the measured ones.", "threshold_shift_of_all_cells_V": {"mean": -0.776, "standard_error": 0.081, "cells": 123, "mean_from_the_stack_with_no_layer": -0.506}, "r2SCAN": {"vacuum_step_hafnia_less_silica_eV": -0.676, "slab_gap_eV": 2.662, "highest_filled_state_shares": {"Si": 0.0, "O": 0.77, "Hf": 0.01, "Mg": 0.03, "Ag": 0.19}, "lowest_empty_state_shares": {"Si": 0.07, "O": 0.51, "Hf": 0.07, "Mg": 0.04, "Ag": 0.31}, "threshold_shift_V": -0.728, "largest_force_left_eV_per_angstrom": 0.049, "dopants": {"Ag": {"effective_coordination_number": 2.16, "oxygen_bond_angstrom": 2.161, "share_of_its_oxygens_on_Si": 0.44, "share_of_its_oxygens_on_Hf": 0.56}, "Mg": {"effective_coordination_number": 4.63, "oxygen_bond_angstrom": 2.032, "share_of_its_oxygens_on_Si": 0.33, "share_of_its_oxygens_on_Hf": 0.73}}, "Si_O_Si_bridges": 44, "oxygens_on_one_Si": 8, "O_O_bonds": 0}, "structure_from_the_learned_potentials": {"cell_angstrom": [10.5, 10.5, 28.0], "elements": "Si O Si O O Si Si O Si O O O O Si O Si O O O O Si O Si O O Si Si Si O O O O Si O O Si O O O Si O O O Si O Si O O O O O O O Si Si O O O O O O O Si Si Si O Si O O Si O O O Hf O O O Hf Hf O Hf O O O O O O O O O O Hf O O O Hf O O O Hf O O O O O Hf O O O Hf O Hf O Hf Hf O Hf O O O O O Hf Hf O Hf Hf O O O Hf O Hf Hf O O Hf O O O Hf O Hf Hf Mg O Mg O O Ag O O Ag Mg Mg Ag O Ag", "tags": "00001100011011111111101000011110101011010100110101001100111000000000110012211121221212212221111111212211222122122122121112221111221221122122211111111111111111", "positions_angstrom": [[4.75, 7.036, 8.555], [2.42, 5.132, 5.809], [0.911, 1.338, 6.074], [9.968, 1.146, 5.305], [7.062, 6.172, 12.273], [7.314, 5.634, 9.205], [4.015, 5.354, 6.187], [6.361, 6.863, 8.765], [9.177, 10.267, 5.738], [10.155, 8.335, 9.639], [5.951, 10.41, 11.883], [8.077, 5.046, 7.908], [0.486, 2.99, 12.858], [4.603, 0.43, 11.146], [6.413, 4.68, 10.207], [9.877, 8.829, 11.167], [2.69, 4.878, 10.34], [9.378, 7.548, 12.093], [4.686, 0.718, 9.511], [2.187, 8.533, 9.505], [1.432, 4.656, 9.332], [4.184, 5.686, 7.796], [2.279, 8.719, 11.138], [8.884, 2.545, 8.02], [4.571, 6.675, 5.398], [6.017, 2.934, 6.162], [1.333, 4.062, 6.402], [6.072, 4.834, 11.827], [0.856, 9.266, 11.73], [6.702, 7.628, 15.557], [3.445, 9.765, 11.4], [9.097, 10.41, 7.378], [10.047, 3.432, 11.636], [2.568, 8.235, 5.418], [4.23, 1.749, 11.963], [8.727, 3.839, 7.046], [8.699, 9.961, 11.414], [7.216, 1.11, 9.614], [7.56, 3.459, 5.957], [8.621, 6.176, 11.711], [10.188, 4.301, 6.409], [1.687, 1.254, 15.087], [1.618, 2.688, 5.568], [0.97, 7.788, 8.77], [0.986, 6.169, 8.922], [8.465, 0.928, 10.658], [4.386, 8.223, 7.494], [8.834, 2.326, 11.448], [6.209, 0.022, 7.414], [9.848, 0.799, 9.783], [0.701, 8.116, 7.236], [10.209, 9.089, 5.217], [0.302, 3.86, 10.234], [3.458, 6.091, 11.07], [6.171, 10.5, 5.784], [0.667, 1.459, 7.674], [8.55, 6.151, 10.108], [7.116, 4.82, 15.234], [4.239, 7.082, 10.054], [5.818, 1.536, 5.322], [7.659, 10.104, 5.208], [1.819, 3.884, 7.924], [4.148, 8.184, 5.872], [5.887, 1.155, 8.523], [1.2, 8.951, 5.932], [4.926, 4.071, 5.769], [9.696, 1.158, 8.264], [5.078, 9.391, 5.282], [9.262, 4.777, 12.25], [6.39, 6.059, 15.926], [1.77, 10.483, 5.944], [5.759, 2.565, 7.732], [4.329, 7.732, 18.497], [4.294, 2.623, 22.368], [0.293, 9.627, 20.78], [6.707, 2.577, 17.122], [4.922, 5.768, 16.583], [5.2, 9.794, 18.682], [6.96, 7.873, 21.265], [1.433, 9.334, 16.908], [4.296, 6.122, 22.367], [3.15, 0.874, 22.79], [7.566, 1.536, 14.12], [5.593, 7.872, 22.737], [1.838, 6.173, 17.163], [0.296, 6.125, 20.779], [5.544, 9.626, 20.781], [9.095, 9.891, 17.326], [0.341, 4.373, 22.734], [8.07, 2.623, 20.976], [8.072, 6.124, 20.974], [0.817, 3.045, 14.903], [6.815, 7.955, 19.098], [4.216, 4.477, 18.725], [6.761, 4.319, 19.134], [5.537, 6.022, 18.68], [9.43, 3.583, 15.44], [1.045, 0.846, 19.042], [8.4, 4.373, 22.787], [0.447, 6.15, 18.678], [5.541, 2.624, 20.781], [3.152, 7.874, 22.789], [9.673, 4.651, 18.259], [1.512, 7.927, 19.165], [0.29, 2.622, 20.777], [9.545, 2.622, 22.364], [3.149, 4.374, 22.792], [4.09, 2.785, 16.784], [5.591, 4.372, 22.737], [9.548, 9.622, 22.368], [6.632, 0.848, 19.2], [9.545, 6.122, 22.365], [0.344, 0.874, 22.736], [8.182, 3.932, 17.074], [1.709, 4.374, 21.264], [2.822, 9.624, 20.977], [3.336, 0.997, 16.278], [5.544, 6.123, 20.78], [4.129, 1.016, 18.614], [9.112, 2.207, 17.849], [1.587, 4.375, 19.125], [8.402, 0.875, 22.792], [4.296, 9.624, 22.366], [6.959, 0.873, 21.266], [7.309, 6.064, 17.36], [0.304, 9.506, 18.469], [7.832, 8.2, 17.4], [4.647, 0.592, 14.886], [2.819, 2.624, 20.979], [2.823, 6.122, 20.977], [5.35, 2.662, 18.59], [5.592, 0.875, 22.739], [1.708, 0.873, 21.262], [2.9, 7.971, 16.984], [3.72, 7.966, 15.213], [8.071, 9.624, 20.984], [1.71, 7.873, 21.263], [1.382, 2.92, 17.016], [8.402, 7.871, 22.791], [0.343, 7.875, 22.736], [6.958, 4.373, 21.263], [9.617, 7.603, 18.204], [2.842, 4.338, 17.145], [0.283, 2.72, 18.675], [5.763, 1.475, 13.373], [2.502, 7.206, 11.802], [7.714, 0.88, 17.58], [2.282, 4.327, 15.097], [6.378, 3.579, 12.715], [8.788, 0.342, 15.226], [3.985, 9.718, 17.006], [4.556, 5.444, 12.062], [6.416, 8.363, 12.122], [5.263, 9.237, 15.449], [7.884, 3.431, 14.005], [3.224, 6.11, 14.28], [6.513, 9.756, 17.102], [2.43, 1.248, 13.032]]}, "structure_after_r2SCAN": {"cell_angstrom": [10.5, 10.5, 28.0], "elements": "Si O Si O O Si Si O Si O O O O Si O Si O O O O Si O Si O O Si Si Si O O O O Si O O Si O O O Si O O O Si O Si O O O O O O O Si Si O O O O O O O Si Si Si O Si O O Si O O O Hf O O O Hf Hf O Hf O O O O O O O O O O Hf O O O Hf O O O Hf O O O O O Hf O O O Hf O Hf O Hf Hf O Hf O O O O O Hf Hf O Hf Hf O O O Hf O Hf Hf O O Hf O O O Hf O Hf Hf Mg O Mg O O Ag O O Ag Mg Mg Ag O Ag", "tags": "00001100011011111111101000011110101011010100110101001100111000000000110012211121221212212221111111212211222122122122121112221111221221122122211111111111111111", "positions_angstrom": [[4.75, 7.036, 8.555], [2.42, 5.132, 5.809], [0.911, 1.338, 6.074], [9.968, 1.146, 5.305], [7.013, 6.289, 12.212], [7.321, 5.648, 9.198], [4.015, 5.354, 6.187], [6.361, 6.863, 8.765], [9.177, 10.267, 5.738], [10.149, 8.334, 9.635], [5.899, 10.503, 11.911], [8.077, 5.046, 7.908], [0.438, 3.121, 12.779], [4.573, 0.492, 11.117], [6.41, 4.717, 10.209], [9.855, 8.875, 11.144], [2.648, 4.907, 10.362], [9.362, 7.602, 12.084], [4.676, 0.682, 9.471], [2.162, 8.594, 9.483], [1.418, 4.67, 9.321], [4.184, 5.686, 7.796], [2.242, 8.81, 11.113], [8.884, 2.545, 8.02], [4.571, 6.675, 5.398], [6.017, 2.934, 6.162], [1.333, 4.062, 6.402], [6.024, 4.953, 11.804], [0.819, 9.344, 11.702], [6.672, 8.088, 15.313], [3.407, 9.847, 11.393], [9.097, 10.41, 7.378], [9.967, 3.508, 11.575], [2.568, 8.235, 5.418], [4.256, 1.904, 11.784], [8.727, 3.839, 7.046], [8.66, 9.99, 11.391], [7.202, 1.116, 9.599], [7.56, 3.459, 5.957], [8.578, 6.256, 11.683], [10.188, 4.301, 6.409], [1.684, 1.672, 14.968], [1.618, 2.688, 5.568], [0.97, 7.788, 8.77], [1.004, 6.18, 8.89], [8.449, 0.959, 10.641], [4.386, 8.223, 7.494], [8.786, 2.395, 11.351], [6.209, 0.022, 7.414], [9.843, 0.799, 9.782], [0.701, 8.116, 7.236], [10.209, 9.089, 5.217], [0.235, 3.919, 10.175], [3.402, 6.15, 11.059], [6.171, 10.5, 5.784], [0.667, 1.459, 7.674], [8.546, 6.207, 10.081], [7.112, 5.271, 15.084], [4.19, 7.112, 10.027], [5.818, 1.536, 5.322], [7.659, 10.104, 5.208], [1.819, 3.884, 7.924], [4.148, 8.184, 5.872], [5.887, 1.155, 8.523], [1.2, 8.951, 5.932], [4.926, 4.071, 5.769], [9.696, 1.158, 8.264], [5.078, 9.391, 5.282], [9.172, 4.838, 12.209], [6.369, 6.53, 15.731], [1.77, 10.483, 5.944], [5.759, 2.565, 7.732], [4.273, 8.205, 18.306], [4.227, 3.127, 22.181], [0.226, 10.13, 20.593], [6.639, 3.051, 16.905], [4.898, 6.251, 16.381], [5.157, 10.27, 18.496], [6.893, 8.376, 21.078], [1.334, 9.787, 16.712], [4.229, 6.625, 22.18], [3.084, 1.377, 22.603], [7.61, 1.766, 13.951], [5.526, 8.375, 22.55], [1.78, 6.658, 16.99], [0.229, 6.629, 20.592], [5.477, 10.129, 20.594], [9.032, 10.386, 17.222], [0.274, 4.876, 22.547], [8.003, 3.126, 20.789], [8.005, 6.627, 20.787], [0.738, 3.418, 14.81], [6.762, 8.472, 18.912], [4.162, 4.984, 18.543], [6.726, 4.804, 18.917], [5.465, 6.522, 18.483], [9.353, 3.935, 15.345], [1.0, 1.339, 18.865], [8.333, 4.877, 22.6], [0.394, 6.654, 18.498], [5.474, 3.128, 20.594], [3.085, 8.378, 22.602], [9.642, 5.149, 18.068], [1.467, 8.425, 18.979], [0.224, 3.126, 20.59], [9.478, 3.126, 22.177], [3.082, 4.877, 22.605], [4.04, 3.314, 16.601], [5.524, 4.876, 22.55], [9.481, 10.126, 22.181], [6.562, 1.342, 19.005], [9.478, 6.626, 22.178], [0.277, 1.378, 22.55], [8.102, 4.423, 16.977], [1.642, 4.877, 21.077], [2.755, 10.128, 20.79], [3.335, 1.492, 16.139], [5.477, 6.626, 20.593], [4.083, 1.518, 18.384], [9.0, 2.705, 17.793], [1.535, 4.868, 18.941], [8.335, 1.379, 22.605], [4.229, 10.127, 22.179], [6.892, 1.377, 21.079], [7.257, 6.576, 17.179], [0.254, 9.998, 18.298], [7.79, 8.686, 17.22], [4.647, 1.062, 14.765], [2.752, 3.128, 20.792], [2.756, 6.626, 20.79], [5.293, 3.159, 18.39], [5.525, 1.378, 22.552], [1.641, 1.376, 21.075], [2.825, 8.464, 16.793], [3.643, 8.472, 15.015], [8.004, 10.127, 20.797], [1.644, 8.377, 21.076], [1.337, 3.354, 16.87], [8.335, 8.374, 22.604], [0.276, 8.378, 22.549], [6.891, 4.877, 21.076], [9.564, 8.092, 18.028], [2.755, 4.815, 16.989], [0.214, 3.204, 18.514], [5.784, 1.758, 13.233], [2.444, 7.281, 11.76], [7.645, 1.366, 17.38], [2.13, 4.778, 14.934], [6.315, 3.731, 12.733], [8.858, 0.662, 15.089], [3.913, 10.186, 16.856], [4.516, 5.544, 12.046], [6.388, 8.482, 12.241], [5.209, 9.695, 15.279], [7.812, 3.684, 14.016], [2.996, 6.612, 14.24], [6.455, 10.218, 16.904], [2.462, 1.69, 12.898]]}, "run_times": ["melt and quench of 2 cells with the learned potential PET-MAD, 64 runs (158 atoms): 2,712 to 5,168 s each on 4 vCPUs (AMD EPYC, Intel Xeon).", "r²SCAN relaxation, 124 runs (158 atoms): 103 to 993 s each on 16 vCPUs (AMD EPYC, Intel Xeon).", "HSE06 single point, 3 runs (158 atoms): 887 to 1,082 s each on 16 vCPUs (Intel Xeon)."]}